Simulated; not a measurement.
{"formula": "Mg4AuIn3", "space_group": "P4/mmm", "property": "Mössbauer parameters", "of": {"nucleus": "197Au"}, "method": {"name": "r²SCAN", "program": "dft", "known_error": "Those of linear gold(I) were 11 to 38% too small, and those of square-planar gold(III) up to 1.9 mm/s off, most of all where the measured one is near zero."}, "notes": ["Spin–orbit coupling is left out, which can move the gradients at and beside Au and In. In our tests it moved some heavy elements' by next to nothing, and Bi's in Bi₂Se₃ by over half.", "The line was fitted to shifts from −1.47 to +2.45 mm/s, so one outside that range may be further off."], "values": {"sites": {"Au": {"isomer_shift_mm_per_s": null, "quadrupole_splitting_mm_per_s": 0.89, "Vzz_1e21_V_per_m2": 8.36, "asymmetry": 0, "Vzz_axis": "along c"}}}, "structure": {"cell": {"a": 3.255, "c": 16.224}, "sites": [["Mg", "2g", 0, 0, 0.0992], ["Mg", "2g", 0, 0, 0.3664], ["Au", "1c", 0.5, 0.5, 0], ["In", "1d", 0.5, 0.5, 0.5], ["In", "2h", 0.5, 0.5, 0.2349]], "relaxed_in": "r²SCAN", "starting_structure": "a calculated one from the Alexandria database"}, "ground_state": {"method": "r²SCAN", "program": "dft", "energy_above_hull_meV_per_atom": 15, "magnetic_order": "none"}, "notes_on_the_results": {"notes": ["The parameters are for atoms at rest. Velocities are for the γ ray of 77.3 keV. The splitting has the sign of eQVzz, for the ground level's tabulated quadrupole moment Q of +547 mb (Stone, IAEA, INDC(NDS)-0833, 2021).", "At Au the isomer shift comes out as +4.97 mm/s.", "At Au, a coarser mesh of k-points changes the quadrupole splitting by 0.05 mm/s.", "By Löwdin's projections in the DFT code, Au's d orbitals hold 9.82 electrons, and dxy + dx²−y² − (dxz + dyz)/2 − dz² is 0.00, with z along the axis of Vzz. These counts move charge from anions to cations, so they compare only between sites with like neighbours, and to about 0.03 electron. A positive imbalance makes Vzz more positive, but uneven p orbitals, which aren't counted, often outweigh it.", "The isomer shift is against a source in Pt, from the density at the nucleus by a straight line that is fitted to the measured shifts of 12 sites. It misses those by nearly a fifth of their range, so the shift isn't given as a value."]}, "run_times": {"this_property": ["r²SCAN single point with electric field gradients (8 atoms, 2,352 k-points): 95 s on 4 vCPUs (Intel Xeon).", "r²SCAN single point with electric field gradients on a coarser k-mesh as a check (8 atoms, 1,176 k-points): 42 s on 4 vCPUs (Intel Xeon).", "r²SCAN single point (8 atoms, 484 k-points): 13 s on 4 vCPUs (AMD EPYC).", "Together these used 10 vCPU-minutes."]}}